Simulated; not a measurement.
{"formula": "YVSbO6", "space_group": "Cc", "property": "Mössbauer parameters", "of": {"nucleus": "121Sb"}, "method": {"name": "r²SCAN", "program": "dft", "known_error": "In our tests its isomer shifts missed 16 measured ones by 0.5 mm/s on average, and its quadrupole couplings missed 83 measured ones of various elements, three of them Sb's, by 10% in the median."}, "notes": ["The parameters are for atoms at rest. Velocities are for the γ ray of 37.13 keV. They are calculated without the U, on the structure and in the magnetic order that r²SCAN+U gave. The coupling is eQVzz, for the ground level's tabulated quadrupole moment Q of −543 mb (Stone, IAEA, INDC(NDS)-0833, 2021).", "The hyperfine field rests on the calculated magnetic order, leaves out its orbital and dipolar parts, and isn't given as a value. At Sb in Pd₂MnSb it was 15% too large (Phys. Rev. C 13, OSTI 7362589).", "The isomer shift is against InSb, from the density at the nucleus by a straight line that is fitted to the measured shifts of 16 sites. In our tests that line put InSb itself at +0.47 mm/s, and not at zero. How well it ranks similar crystals hasn't been tested.", "Spin–orbit coupling is left out, which can move the gradients at and beside Sb. In our tests it moved some heavy elements' by next to nothing, and Bi's in Bi₂Se₃ by over half.", "The gradients are those of the magnetic state, whose order, uneven filling of the orbitals or slight distortion can give a site a gradient or an asymmetry that the structure's symmetry forbids.", "The remaining notes are on the crystal's structure and ground state.", "r²SCAN+U can choose the wrong magnetic order, or give one to a crystal that really has none.", "A U can give moments to a compound with one d electron that really has none, as it does the metal SrVO₃, and VO₂, whose ions really pair.", "With a U, an order of the d orbitals can distort a crystal far more than it really does."], "caution": "The crystal's structure or ground state is in some doubt; see the notes after the results.", "values": {"sites": {"Sb": {"isomer_shift_mm_per_s": 7.81, "quadrupole_coupling_mm_per_s": 3.04, "Vzz_1e21_V_per_m2": -6.93, "asymmetry": 0.64, "Vzz_axis": "towards a neighbouring O", "contact_hyperfine_field_T": null}}}, "structure": {"cell": {"a": 5.175, "b": 8.843, "c": 9.722, "beta": 90.5}, "sites": [["Y", "4a", 0, 0.0026, 0], ["V", "4a", 0.0013, 0.3305, 0.2498], ["Sb", "4a", 0.4924, 0.1678, 0.2502], ["O", "4a", 0.1281, 0.4928, 0.3582], ["O", "4a", 0.1721, 0.1825, 0.3616], ["O", "4a", 0.1729, 0.1799, 0.8613], ["O", "4a", 0.3052, 0.322, 0.1392], ["O", "4a", 0.3187, 0.3134, 0.6423], ["O", "4a", 0.3525, 0.0019, 0.1381]], "relaxed_in": "r²SCAN+U (U = 1 eV on V)", "starting_structure": "a calculated one from the Alexandria database"}, "ground_state": {"method": "r²SCAN+U", "program": "dft", "energy_above_hull_meV_per_atom": 66, "magnetic_order": "ferromagnetic", "kind_of_order_is_decided_in_this_method": false}, "notes_on_the_results": {"notes": ["At Sb the calculation gives a contact hyperfine field of +36.5 T, counted as positive along the crystal's net spin moment.", "By Löwdin's projections, Sb's valence shell holds 0.99 s and 1.76 p electrons, of which the p orbital along the axis of Vzz holds 0.59 electrons, and the two across it 0.59 each on average. These counts move charge from anions to cations, so they compare only between sites with like neighbours, and to about 0.03 electron. In our tests an imbalance of under 0.2 electron followed the gradient poorly. In a few test crystals an s electron was worth about −19 mm/s of shift, and a p electron +1.", "The remaining notes are on the crystal's structure and ground state.", "The crystal's relaxation began in space group P-31c with 18 atoms in the primitive cell, and didn't keep that symmetry.", "The magnetic order is undecided, since the lowest states are too close to rank with confidence.", "The electrons with a U may settle in several states, and this is the lowest that a search found in this cell."]}, "run_times": {"this_property": ["r²SCAN single point (18 atoms, 42 k-points, spin-polarised): 48 s on 4 vCPUs (AMD EPYC).", "r²SCAN single point, 2 runs (18 atoms, 180 k-points, spin-polarised): 46 s each on 16 vCPUs (AMD EPYC).", "r²SCAN single point with electric field gradients (18 atoms, 180 k-points, spin-polarised): 42 s on 16 vCPUs (AMD EPYC).", "Together these used 39 vCPU-minutes."]}}